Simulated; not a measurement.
{"material": "amorphous SiO₂/largely crystalline HfO₂ with an oxide layer of 50% Pm and 50% Zr, at 3.6×10¹⁴ cations/cm²", "family": "thinner and thicker dipole layers between amorphous silica and largely crystalline hafnia", "design": {"dopant": "Pm", "codopant": "Zr", "share": 50, "cations": 4}, "added_cations_1e14_per_cm2": {"Pm": 1.81, "Zr": 1.81}, "method": "Learned potentials made this structure. NEP89 quenched the two films, and PET-MAD relaxed them, and then, with every mass set to 25 u, melted the middle of the stack at 5000 K, held it at 3200 K for 4.5 ps, cooled it to 1400 K in 9 ps and then to 100 K, and relaxed it. r²SCAN in our DFT code at 500 eV (PAW, Γ point, dipole correction) then relaxed it for up to 12 steps, towards 0.12 eV/Å. Atoms tagged 0 stayed where the potentials put them, and those tagged 2 moved as one body. The undoped stacks' and crystalline oxides' values were calculated beforehand in our DFT code, with the same PAW files. A threshold shift is the vacuum step of a blank, which is the same stack with a layer of HfO₂, less this stack's. The learned potential is poor for open 4f shells, so it melted La in place of Pm, and only the DFT relaxation tells the two apart. There Pm is trivalent, with its 4f electrons held in the core, so their levels are left out of the gap. The blank's layer has as many cations as this one. What HSE06 adds to the blank is taken from a blank with eight. No cell was tested for whether bonds still join the silica to the hafnia.", "check_against_measurements": "At this dose the method failed its check. With La, Al and Y, mean shifts from the blank were 0.165 V off, where predicting no shift gives 0.166, though the three came out in the measured order. From the stack with no layer, which wasn't the check's zero, they were 0.05 V off. The measured values were interpolated or scaled from other doses, and the other elements and quantities are unchecked at this one. No measured shift was compared for Pm. No measured shift was compared for Zr.", "limits": "There is no silicon channel, gate metal or fixed charge, and the layer was put at the interface by hand. The potentials have no explicit long-range electrostatics. PET-MAD's energies favour large dipoles more than r²SCAN's do, so it probably exaggerates differences between layers. The slab's free faces can set its gap. The melt's height is fixed by an assumed volume for each oxide, which the added thickness mostly repeats.", "note": "This is one small glass. Its step scatters from glass to glass by 0.6 to 1.2 V, depending on the layer, so only the mean of many is a prediction. A state's shares are as our DFT code divides it among the atoms, and another division would give other shares.", "caution": "Some of these results are doubtful; see the notes after them.", "zero_of_the_shifts": "The blank only adds HfO₂ to HfO₂, which should shift nothing, yet its vacuum step lies 0.21 ± 0.05 V from that of the stack with no layer, for an unknown cause. So the zero of these shifts is unsure by about that much, and those from the blank were mostly more negative than the measured ones.", "threshold_shift_of_all_cells_V": {"mean": -0.258, "standard_error": 0.069, "cells": 127, "mean_from_the_stack_with_no_layer": -0.045}, "r2SCAN": {"vacuum_step_hafnia_less_silica_eV": -1.665, "slab_gap_eV": 4.26, "highest_filled_state_shares": {"O": 0.95, "Si": 0.0, "Hf": 0.04, "Pm": 0.01, "Zr": 0.01}, "lowest_empty_state_shares": {"O": 0.41, "Si": 0.01, "Hf": 0.57, "Pm": 0.02, "Zr": 0.0}, "threshold_shift_V": -0.214, "largest_force_left_eV_per_angstrom": 0.117, "dopants": {"Pm": {"effective_coordination_number": 5.24, "oxygen_bond_angstrom": 2.345, "share_of_its_oxygens_on_Si": 0.09, "share_of_its_oxygens_on_Hf": 0.91}, "Zr": {"effective_coordination_number": 5.67, "oxygen_bond_angstrom": 2.117, "share_of_its_oxygens_on_Si": 0.5, "share_of_its_oxygens_on_Hf": 0.71}}, "Si_O_Si_bridges": 42, "oxygens_on_one_Si": 12, "O_O_bonds": 0}, "structure_from_the_learned_potentials": {"cell_angstrom": [10.5, 10.5, 28.0], "elements": "O Si Si O O Si Si O O Si O O O O O O Si Si O O O O O Si O O O O O Si O O Si Si Si O O O O O Si O Si O O Si O Si O O O O O O Si Si Si O Si O Si O O O O O Si Si Si O O O O O Hf O O O O O Hf O Hf O Hf O O O O Hf O O O O O Hf O Hf Hf O Hf O O Hf Hf O O O O Hf O O Hf O O Hf Hf O Hf Hf O Hf Hf O O O Hf O O O O Hf O Hf O O Hf Hf O O O O O O O O O Pm O Pm O Zr O Zr O", "tags": "10001001011011011111001100001111101001110010110010011001110010110010011122221221212122121122222112222121121211221221121211111121211221122211111111111111111", "positions_angstrom": [[9.144, 3.726, 14.234], [0.858, 0.258, 6.676], [0.683, 7.931, 6.328], [0.767, 7.976, 7.958], [6.843, 2.019, 13.249], [5.648, 7.048, 6.582], [1.409, 3.101, 6.741], [4.369, 6.461, 12.752], [6.904, 7.275, 5.53], [4.13, 2.709, 14.282], [0.398, 0.36, 11.784], [8.52, 2.298, 8.203], [4.389, 2.457, 12.692], [5.447, 0.207, 11.887], [2.857, 6.079, 8.048], [2.811, 10.025, 12.604], [0.698, 6.476, 11.661], [5.748, 1.782, 12.064], [9.677, 7.017, 11.261], [1.896, 9.173, 10.323], [10.346, 3.455, 6.483], [1.143, 9.414, 5.794], [2.581, 3.184, 14.52], [9.987, 0.879, 10.501], [4.306, 6.373, 5.927], [8.108, 4.556, 6.982], [7.948, 8.412, 7.615], [8.141, 2.042, 5.73], [7.46, 9.152, 12.216], [7.52, 2.477, 9.61], [0.25, 2.326, 10.231], [1.622, 6.372, 10.344], [5.135, 6.71, 11.365], [8.178, 8.204, 5.994], [6.227, 9.445, 11.247], [1.36, 10.481, 8.199], [1.685, 6.778, 5.8], [2.559, 1.326, 10.537], [6.506, 9.515, 9.633], [1.416, 7.432, 12.771], [8.206, 0.493, 6.284], [6.148, 6.028, 7.731], [9.541, 4.915, 13.225], [6.993, 0.261, 7.379], [8.421, 4.932, 12.02], [1.956, 0.002, 11.353], [1.627, 2.932, 8.328], [8.802, 3.104, 6.807], [9.996, 9.964, 9.617], [5.395, 8.51, 7.312], [6.852, 3.969, 9.233], [8.467, 1.48, 10.563], [4.327, 6.016, 10.152], [9.749, 0.4, 6.798], [2.838, 5.842, 6.454], [1.812, 2.638, 9.89], [8.302, 6.155, 10.932], [6.742, 6.57, 11.166], [6.639, 9.308, 8.047], [1.596, 1.596, 6.108], [1.849, 3.514, 15.916], [2.412, 4.269, 6.168], [4.966, 8.362, 11.342], [6.173, 2.202, 10.548], [9.667, 7.594, 5.805], [8.064, 9.692, 5.289], [2.853, 5.567, 9.638], [0.899, 9.18, 9.049], [7.376, 5.182, 8.299], [8.409, 5.936, 9.317], [9.614, 6.177, 14.292], [2.624, 4.035, 10.208], [4.562, 6.519, 20.9], [4.231, 8.268, 22.711], [3.083, 10.019, 22.285], [7.04, 4.769, 22.664], [7.286, 4.88, 15.777], [9.484, 8.272, 22.708], [7.083, 10.022, 20.705], [8.402, 1.217, 15.282], [0.419, 1.269, 21.178], [8.848, 3.152, 16.886], [5.676, 4.768, 21.186], [5.195, 3.842, 14.811], [3.086, 3.018, 22.282], [1.788, 4.774, 22.661], [2.657, 8.147, 15.047], [7.089, 6.513, 20.703], [5.859, 4.796, 18.702], [7.072, 9.973, 18.613], [4.559, 3.019, 20.892], [4.557, 10.022, 20.9], [9.81, 6.522, 20.895], [1.787, 1.269, 22.651], [9.484, 4.774, 22.711], [1.844, 10.022, 18.578], [3.157, 8.729, 17.815], [8.339, 6.519, 22.288], [5.674, 1.271, 21.189], [9.482, 1.265, 22.706], [8.337, 3.02, 22.293], [9.82, 8.87, 15.009], [1.834, 3.023, 20.698], [1.784, 2.82, 18.611], [9.751, 8.479, 17.43], [7.089, 3.02, 20.706], [5.612, 9.98, 17.015], [9.81, 3.023, 20.902], [0.597, 1.285, 19.088], [0.661, 7.548, 14.719], [9.803, 10.019, 20.89], [7.042, 8.269, 22.656], [7.388, 2.953, 14.958], [1.834, 10.016, 20.697], [1.838, 6.518, 20.698], [7.469, 3.181, 18.55], [7.259, 6.714, 18.554], [4.228, 1.274, 22.71], [4.476, 8.153, 16.372], [3.086, 6.518, 22.286], [8.44, 8.363, 18.988], [4.796, 1.272, 17.235], [5.347, 4.949, 16.617], [5.912, 8.299, 19.118], [3.048, 3.682, 17.118], [0.678, 8.34, 19.027], [0.424, 4.773, 21.183], [3.753, 6.199, 16.524], [1.79, 8.271, 22.655], [8.444, 4.971, 18.512], [8.529, 6.942, 16.9], [8.337, 10.018, 22.287], [7.04, 1.273, 22.665], [9.56, 1.191, 16.953], [8.384, 1.32, 18.595], [4.23, 4.765, 22.705], [0.423, 8.273, 21.18], [5.672, 8.27, 21.186], [0.972, 2.331, 16.684], [3.13, 1.17, 18.346], [0.879, 4.573, 18.98], [5.873, 1.24, 19.047], [8.333, 9.891, 16.97], [0.85, 4.75, 15.849], [6.018, 6.908, 16.905], [0.487, 10.147, 17.11], [6.19, 2.791, 16.936], [2.13, 6.403, 18.233], [0.452, 5.018, 12.394], [7.63, 9.628, 14.453], [4.367, 1.434, 15.277], [9.294, 5.153, 16.36], [5.189, 8.699, 14.534], [3.628, 8.326, 13.282], [0.534, 7.051, 16.671]]}, "structure_after_r2SCAN": {"cell_angstrom": [10.5, 10.5, 28.0], "elements": "O Si Si O O Si Si O O Si O O O O O O Si Si O O O O O Si O O O O O Si O O Si Si Si O O O O O Si O Si O O Si O Si O O O O O O Si Si Si O Si O Si O O O O O Si Si Si O O O O O Hf O O O O O Hf O Hf O Hf O O O O Hf O O O O O Hf O Hf Hf O Hf O O Hf Hf O O O O Hf O O Hf O O Hf Hf O Hf Hf O Hf Hf O O O Hf O O O O Hf O Hf O O Hf Hf O O O O O O O O O Pm O Pm O Zr O Zr O", "tags": "10001001011011011111001100001111101001110010110010011001110010110010011122221221212122121122222112222121121211221221121211111121211221122211111111111111111", "positions_angstrom": [[9.151, 3.55, 14.039], [0.858, 0.258, 6.676], [0.683, 7.931, 6.328], [0.767, 7.976, 7.958], [6.797, 2.278, 12.833], [5.648, 7.048, 6.582], [1.409, 3.101, 6.741], [4.344, 6.387, 12.681], [6.904, 7.275, 5.53], [4.026, 2.614, 13.961], [0.389, 0.363, 11.777], [8.52, 2.298, 8.203], [4.297, 2.387, 12.378], [5.521, 0.151, 11.889], [2.857, 6.079, 8.048], [2.809, 10.005, 12.579], [0.697, 6.383, 11.559], [5.684, 1.755, 11.784], [9.682, 6.958, 11.231], [1.887, 9.148, 10.324], [10.346, 3.455, 6.483], [1.143, 9.414, 5.794], [2.449, 3.004, 14.165], [9.969, 0.885, 10.497], [4.306, 6.373, 5.927], [8.108, 4.556, 6.982], [7.948, 8.412, 7.615], [8.141, 2.042, 5.73], [7.472, 9.01, 12.158], [7.501, 2.442, 9.538], [0.241, 2.328, 10.229], [1.617, 6.328, 10.253], [5.146, 6.646, 11.318], [8.178, 8.204, 5.994], [6.242, 9.373, 11.218], [1.36, 10.481, 8.199], [1.685, 6.778, 5.8], [2.538, 1.288, 10.5], [6.522, 9.482, 9.625], [1.429, 7.337, 12.655], [8.206, 0.493, 6.284], [6.148, 6.028, 7.731], [9.558, 4.75, 13.048], [6.993, 0.261, 7.379], [8.449, 4.806, 11.849], [1.938, -0.014, 11.339], [1.627, 2.932, 8.328], [8.802, 3.104, 6.807], [9.994, 9.966, 9.617], [5.395, 8.51, 7.312], [6.852, 3.969, 9.233], [8.446, 1.492, 10.551], [4.351, 5.97, 10.095], [9.749, 0.4, 6.798], [2.838, 5.842, 6.454], [1.806, 2.621, 9.885], [8.307, 6.112, 10.875], [6.751, 6.501, 11.156], [6.639, 9.308, 8.047], [1.596, 1.596, 6.108], [1.749, 3.33, 15.578], [2.412, 4.269, 6.168], [4.968, 8.303, 11.293], [6.065, 1.982, 10.217], [9.667, 7.594, 5.805], [8.064, 9.692, 5.289], [2.872, 5.522, 9.606], [0.899, 9.18, 9.049], [7.376, 5.182, 8.299], [8.42, 5.964, 9.263], [9.585, 6.017, 14.105], [2.65, 4.0, 10.199], [4.433, 6.386, 20.571], [4.103, 8.135, 22.382], [2.954, 9.885, 21.956], [6.912, 4.636, 22.335], [7.233, 4.726, 15.496], [9.356, 8.138, 22.379], [6.954, 9.889, 20.376], [8.162, 1.038, 14.979], [0.291, 1.136, 20.849], [8.766, 2.973, 16.625], [5.547, 4.635, 20.857], [5.026, 3.783, 14.528], [2.957, 2.885, 21.953], [1.66, 4.641, 22.332], [2.615, 8.018, 14.937], [6.96, 6.38, 20.374], [5.766, 4.645, 18.416], [6.929, 9.846, 18.294], [4.43, 2.886, 20.562], [4.429, 9.888, 20.571], [9.682, 6.389, 20.566], [1.658, 1.136, 22.322], [9.355, 4.641, 22.382], [1.719, 9.898, 18.274], [3.03, 8.563, 17.652], [8.21, 6.386, 21.959], [5.546, 1.138, 20.86], [9.353, 1.131, 22.377], [8.209, 2.887, 21.964], [9.702, 8.674, 14.808], [1.705, 2.89, 20.369], [1.659, 2.684, 18.268], [9.63, 8.321, 17.172], [6.961, 2.886, 20.377], [5.467, 9.903, 16.744], [9.681, 2.89, 20.573], [0.464, 1.171, 18.758], [0.601, 7.407, 14.55], [9.675, 9.886, 20.561], [6.914, 8.135, 22.327], [7.299, 2.844, 14.641], [1.705, 9.883, 20.368], [1.71, 6.385, 20.369], [7.361, 3.012, 18.249], [7.16, 6.546, 18.245], [4.1, 1.14, 22.381], [4.397, 8.005, 16.261], [2.957, 6.385, 21.957], [8.29, 8.225, 18.706], [4.662, 1.203, 16.916], [5.248, 4.802, 16.33], [5.752, 8.146, 18.752], [2.98, 3.423, 16.758], [0.548, 8.201, 18.737], [0.296, 4.64, 20.854], [3.653, 6.051, 16.49], [1.662, 8.138, 22.326], [8.346, 4.802, 18.239], [8.454, 6.766, 16.643], [8.209, 9.885, 21.958], [6.911, 1.14, 22.336], [9.422, 1.025, 16.618], [8.258, 1.136, 18.278], [4.102, 4.631, 22.376], [0.295, 8.139, 20.851], [5.543, 8.137, 20.857], [0.85, 2.158, 16.334], [3.002, 1.017, 18.034], [0.782, 4.452, 18.638], [5.752, 1.152, 18.722], [8.202, 9.719, 16.679], [0.804, 4.61, 15.576], [5.969, 6.739, 16.56], [0.36, 9.994, 16.816], [6.08, 2.688, 16.628], [1.972, 6.334, 18.004], [0.482, 4.9, 12.246], [7.502, 9.377, 14.358], [4.338, 1.336, 14.932], [9.232, 4.968, 16.124], [5.153, 8.565, 14.422], [3.586, 8.25, 13.179], [0.446, 6.883, 16.468]]}, "notes_on_the_results": {"known_limit": "Where our DFT code holds a lanthanide's 4f shell in the core, it uses pslibrary's PAW files with an added f projector. That projector was set by agreement with VASP, so a repeat in VASP isn't wholly independent. "}, "run_times": ["melt and quench of 2 cells with the learned potential PET-MAD, 64 runs (155 atoms): 2,363 to 4,359 s each on 4 vCPUs (AMD EPYC, Intel Xeon).", "r²SCAN relaxation in our DFT code, 127 runs (155 atoms): 109 to 729 s each on 16 vCPUs (AMD EPYC, Intel Xeon).", "HSE06 single point in our DFT code, 4 runs (155 atoms): 402 to 594 s each on 16 vCPUs (AMD EPYC)."]}